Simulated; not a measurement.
{"formula": "Mn2ZrWO8", "space_group": "Cmmm", "property": "band gap", "method": {"name": "HSE06, without phonons or spin–orbit coupling, but for the values that name the coupling", "program": "dft", "known_error": "In our tests on 44 magnetic insulators of 3d metals, HSE06 missed the measured gap, mostly an edge of absorption, by 0.7 eV on average, and was usually too wide."}, "notes": ["Whether the gap is direct is judged in the zone of the magnetic cell, which is twice as large as the crystal's primitive cell and folds its bands.", "Excitations within a partly filled d shell can absorb light far below this gap.", "That is with the moments along c, and is only an estimate, since a magnet's band edges may be other states in the two methods.", "The remaining notes are on the crystal's structure and ground state.", "r²SCAN+U can choose the wrong magnetic order, or give one to a crystal that really has none."], "values": {"band_gap_eV": 2.64, "gap_type": "direct", "least_direct_gap_eV": 2.64, "band_gap_with_spin_orbit_eV": 2.64, "sizes_of_the_largest_moments_within_atomic_spheres_μB": {"Mn": 3.36}}, "structure": {"cell": {"a": 6.522, "b": 7.024, "c": 6.05}, "sites": [["Mn", "4k", 0, 0, 0.2496], ["Zr", "2b", 0.5, 0, 0], ["W", "2c", 0.5, 0, 0.5], ["O", "4g", 0.1834, 0, 0], ["O", "4h", 0.1974, 0, 0.5], ["O", "8n", 0, 0.3158, 0.2704]], "relaxed_in": "r²SCAN+U (U = 1.7 eV on Mn and 3 eV on W)", "starting_structure": "a calculated one from the Alexandria database"}, "ground_state": {"method": "r²SCAN+U", "program": "dft", "energy_above_hull_meV_per_atom": 58, "band_gap_eV": 1.31, "band_gap_with_spin_orbit_eV": 1.3, "magnetic_order": "antiferromagnetic"}, "notes_on_the_results": {"notes": ["Spin–orbit coupling doesn't change the gap in r²SCAN+U on this structure, and so is taken not to change HSE06's."]}, "run_times": {"this_property": ["HSE06 single point with band energies (24 atoms, 30 k-points, bands at 9 k-points, spin-polarised): 1.8 min on 16 vCPUs (AMD EPYC)."]}}